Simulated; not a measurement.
{"formula": "Ti2V5Mo4", "space_group": "C2/m", "property": "plasma frequency and Fermi velocity", "method": {"name": "r²SCAN", "program": "The DFT code and BoltzTraP2 26.3.1", "known_error": "In our tests on 28 metals, its plasma frequencies missed the measured ones by 13% in the median and were mostly too high, most of all in the magnets Fe and FeSn, at 1.7 and 2.6 times the measured."}, "notes": ["BoltzTraP2 interpolated the bands from 8141 irreducible k-points. The sums over the Fermi surface are at 300 K, without spin–orbit coupling. The plasma frequency is Drude's, unscreened. All electrons are taken to have one mean free path λ, which isn't calculated. Correlations that make electrons heavier are left out."], "structure": {"cell": {"a": 15.464, "b": 3.092, "c": 7.047, "beta": 107.25}, "sites": [["Ti", "4i", 0.0908, 0, 0.4574], ["V", "2a", 0, 0, 0], ["V", "4i", 0.1812, 0, 0.9106], ["V", "4i", 0.2651, 0, 0.3536], ["Mo", "4i", 0.3604, 0, 0.815], ["Mo", "4i", 0.4479, 0, 0.2599]], "relaxed_in": "r²SCAN", "starting_structure": "a calculated one from the Alexandria database"}, "values": {"plasma_frequency_eV": 5.08, "rms_fermi_velocity_1e5_m_per_s": 3.54, "resistivity_times_mean_free_path_1e-16_ohm_m2": 7.22, "lowest_plasma_frequency_eV": 4.15, "highest_plasma_frequency_eV": 6.15, "resistivity_times_mean_free_path_along_best_axis_1e-16_ohm_m2": 4.91, "resistivity_times_mean_free_path_along_worst_axis_1e-16_ohm_m2": 10.6}, "ground_state": {"method": "r²SCAN", "program": "dft", "energy_above_hull_meV_per_atom": 45, "magnetic_order": "none"}, "notes_on_the_results": {"notes": ["The plasma frequency is 6.15 eV along b, 4.72 at 2° from c and 4.15 at 2° from the normal to the bc plane, with a root mean square of 5.08. On their own k-mesh, these sums have 1.15 states per eV and atom at the Fermi level.", "The resistivity times λ is 4.91 × 10⁻¹⁶ Ω m² along b, 8.51 along c and 10.6 normal to the bc plane, with a harmonic mean of 7.22."]}, "run_times": {"this_property": ["r²SCAN single point with band energies, 17 runs (11 atoms, 360 k-points): from 13 s (bands at 128 k-points) to 35 s (bands at 957 k-points) on 16 vCPUs, summing to 7.2 min.", "BoltzTraP2, band interpolation and Boltzmann transport, 4 runs (11 atoms, 13 bands): from 5 s (128 irreducible k-points) to 48 s (2,871 irreducible k-points) on 4 vCPUs (AMD EPYC), summing to 66 s.", "BoltzTraP2, band interpolation and Boltzmann transport (11 atoms, 13 bands, 8,141 irreducible k-points): 3.9 min on 32 vCPUs (AMD EPYC).", "Together these used 4.1 vCPU-hours."]}}